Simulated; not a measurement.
{"step": "Ir(CH3C(O)CHC(CH2)O)* → Ir* + CH3C(O)CHC(CH2)O*", "face": "IrSi(011)", "about": "Part of a network of reactions for the thermal atomic layer deposition of IrSi on itself. The slab was cut from the crystal at rev-vdW-DF2's lattice (a = 5.556, b = 3.295, c = 6.265 Å), and is 7.4 Å thick, with its lowest 50% of atoms held and Si outermost. In rev-vdW-DF2 it had the lowest surface energy, by only 1 to 3%, of 38 endings of 9 low-index faces that aren't polar, each in its smallest cell, at chemical potentials midway between those of the film's equilibria with its two neighbouring solids. In rev-vdW-DF2's tests of this slab with Cl, CO and an adatom, a finer k-mesh than the energies' moved an energy of adsorption by up to 0.03 eV (1.6%), and more held layers by 0.07 eV (4.1%), where the percentages are of those energies' mean size.", "method": "Plane-wave PAW DFT in our DFT code. rev-vdW-DF2 made the structures and vibrations, from starts that learned potentials proposed, and r²SCAN+rVV10, optB88-vdW and RPBE are single points on those structures. optB88-vdW is close kin to rev-vdW-DF2, so their agreement shows little, and RPBE has no dispersion, so it binds large fragments too weakly. A star marks what is adsorbed. Each fragment is alone in its cell on a clean face, where a film that grows is crowded and rough. Energies are electronic, with no zero-point energy unless they say so. The slab is Ir48Si48, with its lowest 48 atoms held, in a cell of 1.57 nm² by 27.5 Å, with a dipole correction. Its k-mesh is 2×2 shifted for structures and 2×2 shifted for energies, which are extrapolated from a Gaussian smearing of 0.2 eV. Each energy had a search for lower electronic states. rev-vdW-DF2's also tested for a magnet, and the other methods have spin only where it found one. Wavenumbers are with the slab held still, so by the reduced mass the stretch of a bond to one of its atoms is too low, by up to about half where that atom is much the lighter. Reactants and products are each at their lowest found, and apart, from runs that aren't among those timed here. Atoms count as bonded within 1.22 times the sum of their covalent radii plus 0.1 Å, and hollows of different stacking aren't told apart.", "search": "The learned potential PET-MAD began 32 scans, and refined the lowest, which it also tried at 24 other places. Another learned potential climbed from 32 copies of the lowest tops. DFT tried 2 of the lowest paths, and a lower one may exist. Moves between sites and conformers are taken to be faster than the step. One calculator jumped between all these structures, which is the likely cause of any warning on its trajectory's energy.", "known_errors": ["Against 15 barriers of small molecules on Ru, Rh, Ir and NiAl, derived from measurements (three are those of functionals that match molecular beams, one of them RPBE), the mean absolute error was 0.41 eV (46% of the mean size) in rev-vdW-DF2, 0.50 (55%) in r²SCAN+rVV10, 0.35 (39%) in optB88-vdW and 0.16 (18%) in RPBE. On average rev-vdW-DF2 put the 7 from the gas 0.56 eV (77%) too low, the 5 splittings on the surface 0.29 eV (31%) too low and the 3 recombinations 0.28 eV (22%) too high. In rev-vdW-DF2, 29 differences between them of over 0.2 eV (0.87 on average) were 58% off, and 86% had the right sign. So rev-vdW-DF2 missed our pass mark (0.2 eV and 25%, with differences under 50% off and 85% right in sign). RPBE met it. Trends between faces are barely tested. No measured case had a halogen, a precursor or a large ligand, or was on Mo or a silicide.", "In all 26 whole reactions that were checked against tabulated enthalpies (of metal halides, carbonyls and RuO₄), all four methods put the way from the gaseous precursor to the film too far uphill, by a mean 1.6 to 1.9 eV a molecule (47% to 57% of the mean size). Their spread doesn't show this error, and how it's shared among the steps is unknown.", "A random 162 steps were searched again on PET-MAD alone, about three times as hard and from another seed. In rev-vdW-DF2 its top was over 0.1 eV lower (about 14% of a typical barrier) in 24, and that much higher in 11. Only 10 of the lower ones were converged saddles that lead to the products, and those were at most 0.5 eV lower.", "As a test of the program alone, VASP made r²SCAN+rVV10 single points on the same structures for 1099 steps of smaller fragments without spin. Its barriers differed from our DFT code's by a mean 0.004 eV (0.6% of their mean size), and by at most 0.03."], "outcome": "The top is a saddle that was converged on DFT's forces, with a negative curvature along its mode. DFT relaxations from its two sides gave the structures before and after it. Those could stop at 0.05 eV/Å, so either may be a shelf and no true minimum. It's the highest point of a path of several stages, not all of which DFT followed.", "top_above_the_reactants_eV": {"rev-vdW-DF2": 1.05, "r²SCAN+rVV10": 1.36, "optB88-vdW": 0.88, "RPBE": 0.85, "range": "0.51 eV, 49% of their mean size (0.48 eV without RPBE)"}, "reaction_energy_eV": {"rev-vdW-DF2": -0.16, "r²SCAN+rVV10": -0.19, "optB88-vdW": -0.05, "RPBE": 0.21, "range": "0.40 eV, 262% of their mean size (0.14 eV without RPBE)", "signs": "differ, but only by RPBE's"}, "rates": {"about": "By transition-state theory, at kT/h over the highest in free energy of the top and the two sides, with no tunnelling, diffusion or count of equivalent paths. Where two fragments meet, a constant is per site, and is to be multiplied by both coverages. The adsorbate's atoms vibrate harmonically on a rigid slab, with imaginary modes and those under 50 cm⁻¹ raised to that, which understates the entropy of what is loosely bound.", "°C": [200, 300, 400], "forward": {"rev-vdW-DF2_zero_point_change_to_the_top_eV": -0.01, "rev-vdW-DF2_prefactor_over_the_top_at_300_°C_per_s": "9.1e+12", "log10_rate_constant_per_s": {"rev-vdW-DF2": [1.8, 3.8, 5.1], "r²SCAN+rVV10": [-1.4, 1.1, 2.9], "optB88-vdW": [3.7, 5.3, 6.5], "RPBE": [3.9, 5.5, 6.6], "range": [5.3, 4.4, 3.7], "range_without_RPBE": [5.1, 4.2, 3.6]}}, "backward": {"rev-vdW-DF2_zero_point_change_to_the_top_eV": 0.0, "rev-vdW-DF2_prefactor_over_the_top_at_300_°C_per_s": "1.1e+14", "log10_rate_constant_per_s": {"rev-vdW-DF2": [1.1, 3.4, 5.0], "r²SCAN+rVV10": [-2.5, 0.4, 2.5], "optB88-vdW": [4.1, 5.9, 7.2], "RPBE": [7.1, 8.4, 9.2], "range": [9.6, 8.0, 6.7], "range_without_RPBE": [6.6, 5.5, 4.7]}}}, "in_rev-vdW-DF2": {"apart": {"Ir(CH3C(O)CHC(CH2)O)*": "Ir to 4 Ir and 2 Si; C to 1 Si (×2)", "Ir*": "Ir to 4 Ir and 2 Si", "CH3C(O)CHC(CH2)O*": "C to 1 Si; C to 1 Ir (×3); O to 1 Si (×2)"}, "along_the_path": {"before": {"eV_against_the_top_on_the_structures_mesh": -0.43, "parting_Ir1–C9_Å": 2.13, "bonded": "Ir to 4 Ir and 2 Si; C to 1 Si (×2); O to 1 Si (×2)"}, "top": {"eV_against_the_top_on_the_structures_mesh": 0.0, "parting_Ir1–C9_Å": 3.05, "bonded": "Ir to 4 Ir and 2 Si; C to 1 Si; O to 1 Si (×2)"}, "after": {"eV_against_the_top_on_the_structures_mesh": -0.04, "parting_Ir1–C9_Å": 3.45, "bonded": "Ir to 4 Ir and 2 Si; C to 1 Si; O to 1 Si (×2)"}}, "at_the_top": {"bonds_to_the_slab_Å": {"Ir1–Si(s)": [2.3, 2.34], "Ir1–Ir(s)": [2.49, 2.6, 2.82, 2.95], "C2–Si(s)": [2.0], "O6–Si(s)": [1.8], "O14–Si(s)": [1.88]}, "own_bonds_Å": {"C2–C5": 1.46, "C5–O6": 1.33, "C5–C7": 1.41, "C7–C9": 1.42, "C9–C10": 1.5, "C9–O14": 1.31}, "bader_charge_e": -2.35, "bader_charges_e": {"Ir1": -0.84, "C2": -0.52, "C5": 0.62, "O6": -1.28, "C7": -0.06, "C9": 0.68, "C10": 0.02, "O14": -1.24}, "work_function_eV": {"clean": 4.95, "with_it": 4.18}, "d_band_centre_of_the_bonded_atoms_when_clean_eV": -2.11, "largest_move_of_a_slab_atom_Å": 1.14, "wavenumbers_cm-1": "126i 8 74 113 131 133 142 153 176 243 277 322 370 420 461 537 548 661 692 754 790 911 932 979 995 1015 1040 1142 1280 1300 1344 1381 1401 1420 1441 1487 2956 2961 3010 3041 3065 3110", "structure_Å": "Ir1 0.00 0.00 0.56; C2 -3.92 -1.34 2.18; H3 -4.96 -1.00 2.31; H4 -3.74 -2.27 2.72; C5 -2.97 -0.26 2.46; O6 -3.26 0.88 1.85; C7 -1.75 -0.36 3.15; H8 -1.53 -1.27 3.71; C9 -0.95 0.79 3.35; C10 0.08 0.85 4.43; H11 0.84 0.07 4.27; H12 -0.37 0.66 5.42; H13 0.57 1.83 4.43; O14 -1.07 1.85 2.59; Si(s) 0.46 -0.17 -1.69; Ir(s) 1.07 -2.39 -0.80; Ir(s) 0.60 2.19 -0.71; Ir(s) 2.62 0.23 -0.46; Ir(s) -1.60 -1.45 -0.66; Si(s) -1.82 1.43 0.92; Si(s) -3.86 -1.64 0.21"}}, "notes_on_the_results": {"doubts": ["The top moves an atom of the slab by 1.14 Å, so it doesn't simply lie on the face as that was cut."]}, "run_times": ["a search for a fragment's poses with the learned potential PET-MAD (110 atoms): 1,004 s on 16 vCPUs (Intel Xeon).", "a search for a step's saddles with the learned potential PET-MAD (110 atoms): 1,663 s on 16 vCPUs (AMD EPYC).", "rev-vdW-DF2 search for a saddle and its ends in our DFT code, with the learned potential PET-MAD choosing the steps, 2 runs (110 atoms): 781 to 4,264 s each on 16 vCPUs (AMD EPYC).", "rev-vdW-DF2 relaxation of a slab in our DFT code (96 atoms): 55 s on 16 vCPUs (AMD EPYC).", "rev-vdW-DF2 single point on a slab in our DFT code, with a search for lower electronic states, 3 runs (96 to 110 atoms): 26 to 297 s each on 16 vCPUs (AMD EPYC).", "r²SCAN+rVV10 single point on a slab in our DFT code, with a search for lower electronic states, 2 runs (96 to 110 atoms): 161 to 209 s each on 16 vCPUs (AMD EPYC).", "optB88-vdW single point on a slab in our DFT code, with a search for lower electronic states, 2 runs (96 to 110 atoms): 31 to 51 s each on 16 vCPUs (AMD EPYC).", "RPBE single point on a slab in our DFT code, with a search for lower electronic states, 2 runs (96 to 110 atoms): 26 to 48 s each on 16 vCPUs (AMD EPYC).", "searches for saddles and their ends with a learned potential, and not DFT (110 atoms): 32 s on one shared H100.", "rev-vdW-DF2 force constants of an adsorbate by finite differences in our DFT code, 3 runs (110 atoms): 661 to 1,484 s each on 16 vCPUs (AMD EPYC, Intel Xeon)."]}